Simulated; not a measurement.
{"formula": "CaNb2O6", "space_group": "Pbcn", "property": "the band gap in LAK, TASK, mTASK or HLE17, semilocal stand-ins for a hybrid", "method": {"name": "a meta-GGA made for gaps, starting from the crystal as relaxed in r²SCAN", "program": "VASP 6.6.1", "settings": {"functional": "LAK"}, "run_in": "LAK", "in_general": "Each meta-GGA is self-consistent on the ground state's structure and magnetic order, without spin–orbit coupling. Against measured gaps, our mean signed errors for s–p semiconductors and for insulators over 4.5 eV were: TASK +0.1 and −0.5 eV, mTASK +0.4 and +0.5, LAK −0.2 and −2.4, HLE17 −0.3 and −1.7, and r²SCAN −0.6 and −2.5. All were low for oxides with empty d shells, and TASK averaged −0.7 in oxides and fluorides. VASP gives the levels, and our own scripts find the band edges. Any check in GPAW calls Libxc through a wrapper of our own for LAK and HLE17, and makes some of its PAW files afresh."}, "values": {"band_gap_in_LAK_in_eV": 4.33, "excess_of_the_least_direct_gap_over_the_band_gap_in_LAK_in_eV": 0.1}, "structure": {"cell": {"a": 15.001, "b": 5.784, "c": 5.218}, "sites": [["Ca", "4c", 0, 0.2221, 0.25], ["Nb", "8d", 0.1651, 0.3138, 0.7009], ["O", "8d", 0.0884, 0.0986, 0.5954], ["O", "8d", 0.0997, 0.4304, 0.9916], ["O", "8d", 0.243, 0.3599, 0.3766]], "relaxed_in": "r²SCAN", "starting_structure": "a measured one from the Crystallography Open Database"}, "notes_on_the_results": {"notes": ["Band gap in LAK, by VASP, on the structure that r²SCAN gave: 4.33 eV, indirect, from a point near k = (0, 0, 0.33) to Γ. The least direct gap is 4.43 eV, at Γ. Here k is in the reciprocal axes of the conventional cell.", "Band gap in r²SCAN itself, by our DFT code in the ground state: 4.22 eV, indirect, from a point near k = (0, 0, 0.32) to Γ."]}, "run_times": {"this_calculation": ["VASP, LAK ground state and band-edge search (36 atoms, 24 k-points): 19 min on 16 vCPUs (Intel Xeon)."]}}